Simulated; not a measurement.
{"formula": "Ba12SrCa3Ru8O36", "space_group": "P-3m1", "property": "magnetic ordering temperature, exchange couplings and magnons", "method": {"name": "r²SCAN linear response, with a classical Monte Carlo", "program": "The DFT code and UppASD 6.0.2"}, "notes": ["These values belong to the calculated collinear order, which may well not be the real one, and another order would have others.", "The spins are turned slightly, with all the electrons free to relax, and the energy is mapped on E = −Σ J e·e over pairs of unit vectors, so a positive J favours parallel spins.", "The model leaves out anisotropy, which can hold a collinear order against a small gain.", "The Curie–Weiss temperature is much rougher than an ordering temperature, and can have the wrong sign where couplings compete.", "A coupling's neighbours are the number of such pairs that an atom of its first site has, on average.", "With the same couplings, quantum spins S would have mean-field and Curie–Weiss temperatures (S + 1)/S times as large as these classical ones.", "An element's sites are numbered as they come in the structure.", "The remaining notes are on the crystal's structure and ground state.", "r²SCAN can choose the wrong magnetic order, or give one to a crystal that really has none."], "caution": "Some of these results are doubtful; see the notes after them.", "values": {"neel_temperature_K": null, "mean_field_temperature_K": null, "curie_weiss_temperature_K": -354, "model_keeps_the_order": false, "magnon_bandwidth_meV": null, "mean_spins_with_what_they_induce_μB": {"Ru1": 2.78, "Ru2": 2.78, "Ru3": 2.8, "Ru4": 2.83}, "chief_couplings": [{"pair": "Ru1–Ru2", "distance_Å": 2.67, "neighbours": 1, "spins": "opposed", "J_meV": -56.4}, {"pair": "Ru3–Ru4", "distance_Å": 2.69, "neighbours": 1, "spins": "opposed", "J_meV": -46.8}, {"pair": "Ru2–Ru2", "distance_Å": 5.75, "neighbours": 3, "spins": "opposed", "J_meV": -9.8}, {"pair": "Ru1–Ru3", "distance_Å": 5.75, "neighbours": 3, "spins": "opposed", "J_meV": -9.8}, {"pair": "Ru3–Ru3", "distance_Å": 5.91, "neighbours": 6, "spins": "parallel", "J_meV": -2.6}, {"pair": "Ru4–Ru4", "distance_Å": 5.91, "neighbours": 6, "spins": "parallel", "J_meV": -2.5}, {"pair": "Ru4–Ru4", "distance_Å": 6.1, "neighbours": 3, "spins": "opposed", "J_meV": -4.2}]}, "structure": {"cell": {"a": 5.91, "c": 29.645}, "sites": [["Ba", "2c", 0, 0, 0.1307], ["Ba", "2c", 0, 0, 0.377], ["Ba", "2d", "1/3", "2/3", 0.0614], ["Ba", "2d", "1/3", "2/3", 0.2078], ["Ba", "2d", "1/3", "2/3", 0.5469], ["Ba", "2d", "1/3", "2/3", 0.6992], ["Sr", "1a", 0, 0, 0], ["Ca", "1b", 0, 0, 0.5], ["Ca", "2c", 0, 0, 0.2539], ["Ru", "2d", "1/3", "2/3", 0.332], ["Ru", "2d", "1/3", "2/3", 0.422], ["Ru", "2d", "1/3", "2/3", 0.824], ["Ru", "2d", "1/3", "2/3", 0.9147], ["O", "6i", 0.178, 0.822, 0.2981], ["O", "6i", 0.178, 0.822, 0.4559], ["O", "6i", 0.1782, 0.8218, 0.79], ["O", "6i", 0.1771, 0.8229, 0.9473], ["O", "6i", 0.4845, 0.5155, 0.377], ["O", "6i", 0.4853, 0.5147, 0.8688]], "relaxed_in": "r²SCAN", "starting_structure": "a calculated one from the Materials Project"}, "ground_state": {"method": "r²SCAN", "program": "dft", "energy_above_hull_meV_per_atom": 0, "magnetic_order": "antiferromagnetic"}, "notes_on_the_results": {"notes": ["In this calculation it is an insulator. The moments on O1 (0.22 μB), O2 (0.22 μB), O3 (0.22 μB) and O4 (0.24 μB) count as induced, and not as spins. Induced moments are by Hirshfeld's partitioning.", "All of one atom's couplings add up to: Ru1 +73.5, Ru2 +73.6, Ru3 +62.6, Ru4 +46.5 meV. In such a sum each counts as positive where it favours this order. The model fades them out between 7 and 14 Å, and each sum is of the faded ones, though the chief couplings are given whole. In the model, parallel spins lie 78 meV per spin above this order, with the structure held.", "Cooled in UppASD, the model ends in a spiral or canted state, 1.4 meV per spin below this order. That gain is 4.1% of the cooled state's energy. In that state the Ru1–Ru3 pairs at 5.75 Å that are opposed in this order have a mean cosine of −0.63, and the Ru3–Ru3 pairs at 5.91 Å that are parallel in this order have a mean cosine of +0.10.", "In a classical Monte Carlo (UppASD) the cooled state orders at 34 K, against 271 K in mean field. Since that state isn't the collinear order that was calculated, neither of its temperatures is given as a value. Couplings from small turns may not hold so far from the calculated order, so they suggest only that turning some spins would lower it. Many other orders have almost the same energy, and the order in which the simulated sample began may only be frozen in, so the Monte Carlo's figure is an upper bound.", "The response is on a k-mesh of 25 points, with a smearing of 0.05 eV.", "The remaining notes are on the crystal's structure and ground state.", "Without a U, the gap in r²SCAN of a compound with moments on an open d shell can be several times too narrow.", "The ground state leaves out spin–orbit coupling, which is strong on Ru, and can change or remove the moments, and with them the order and any gap."]}, "run_times": {"this_property": ["r²SCAN single point (60 atoms, 25 k-points, spin-polarised, light settings): 36 s on 16 vCPUs (Intel Xeon).", "r²SCAN single point with exchange couplings (60 atoms, 25 k-points, spin-polarised): 7.3 min on 16 vCPUs (Intel Xeon).", "UppASD, classical Heisenberg Monte Carlo temperature scan with the model's ground state (8 spins and 392 couplings per cell, supercells of some thousands of spins): 7.1 min on 2 vCPUs (AMD EPYC).", "Together these used 2.4 vCPU-hours."]}}